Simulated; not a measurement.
{"formula": "Na2PH", "space_group": "Cmcm", "property": "electric field gradients and quadrupole couplings", "method": {"name": "r²SCAN", "program": "dft", "known_error": "In our tests on 74 crystals, 83 quadrupole couplings of various elements lay typically 10% from the measured ones, and within 25% four times in five, though small ones can be far off."}, "notes": ["The gradients are for atoms at rest. Vzz is the tensor's principal value of largest size. A coupling is the size of eQVzz/h, for the isotope's tabulated quadrupole moment Q (Stone, IAEA, INDC(NDS)-0833, 2021).", "Our tests had no ²H.", "The remaining notes are on the crystal's structure and ground state.", "The gap in r²SCAN is typically 20 to 30% too narrow, by our tests."], "structure": {"cell": {"a": 7.079, "b": 6.43, "c": 7.067}, "sites": [["Na", "8e", 0.247, 0, 0], ["P", "4c", 0, 0.2458, 0.25], ["H", "4c", 0, 0.4697, 0.25]], "relaxed_in": "r²SCAN", "starting_structure": "a guess, made by putting other elements into another crystal's structure, and relaxing or resizing it with learned potentials"}, "values": {"sites": {"Na": {"Vzz_1e21_V_per_m2": -0.31, "asymmetry": 0.53, "Vzz_axis": "at 72° to the line to its nearest atom, an H", "isotope": "23Na", "quadrupole_coupling_size_MHz": 0.774, "highest_NQR_line_MHz": 0.405}, "P": {"Vzz_1e21_V_per_m2": 10.5, "asymmetry": 0.0}, "H": {"Vzz_1e21_V_per_m2": 1.7, "asymmetry": 0.0, "isotope": "2H", "quadrupole_coupling_size_MHz": 0.117, "highest_NQR_line_MHz": 0.088}}}, "ground_state": {"method": "r²SCAN", "program": "dft", "energy_above_hull_meV_per_atom": 0, "magnetic_order": "none"}, "run_times": {"this_property": ["r²SCAN single point with electric field gradients (8 atoms, 256 k-points): 3 s on 4 vCPUs (AMD EPYC)."]}}